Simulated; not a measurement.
{"formula": "HgGa4As4S", "space_group": "R3m", "property": "relaxed structure and formation energy", "method": {"name": "r²SCAN", "program": "dft", "known_error": "On compounds other than oxides and halides in our tests, it missed measured formation enthalpies by 0.06 eV per atom and volumes by 1.6% on average. Its competing phases and elements may have used one too. Put on one zero, their energies agreed within 0.13 meV per atom in nine of ten, but about one magnetic run in fifty ended in another state."}, "notes": ["A learned potential took the relaxation's first steps, and DFT finished it. No distortion of lower symmetry was looked for, except any that an order of spins or orbitals brings, so the crystal may be unstable against one.", "The values with spin–orbit coupling rest on a further run, with no atom moved. All the others leave it out.", "The hull is built from a list of measured and predicted phases of these elements, in the same method. Most of those were relaxed by a learned potential and then loosely by DFT, which in a few left the potential's cell as it was.", "A label such as Ga1 counts that element's sites, in the structure's order.", "Our list of phases has no other structure of this formula, so none was compared."], "caution": "Some of these results are doubtful; see the notes after them.", "values": {"formation_energy_eV_per_atom": -0.425, "energy_above_hull_meV_per_atom": 13, "cohesive_energy_eV_per_atom": 3.05, "band_gap_eV": 0.68, "gap_is_direct": true, "least_direct_gap_eV": 0.68, "density_g_per_cm3": 5.78, "volume_Å3_per_atom": 23.29, "magnetic_order": "none", "formation_energy_with_spin_orbit_eV_per_atom": -0.428, "band_gap_with_spin_orbit_eV": 0.59, "least_direct_gap_with_spin_orbit_eV": 0.59, "dimensions_of_bonding": 3, "is_polar": true, "nearest_neighbours_Å": {"Ga–S": 2.28, "Ga–As": 2.46, "Hg–As": 2.55}, "neighbours": {"Hg": "1 As at 2.55 Å and 3 S at 2.61 Å [HgAsS₃ tetrahedron, angles 101 to 117°]", "Ga1, Ga2 and Ga4": "4 As at 2.46 Å [GaAs₄ tetrahedron]", "Ga3": "1 S at 2.28 Å and 3 As at 2.46 Å [GaSAs₃ tetrahedron]", "As1": "3 Ga at 2.46 Å and 1 Hg at 2.55 Å", "As2, As3 and As4": "4 Ga at 2.46 Å", "S": "1 Ga at 2.28 Å and 3 Hg at 2.61 Å"}, "shortest_distances_of_other_pairs_Å": {"Ga–Ga": 3.99}, "lowest_mixture_of_other_formulas": [{"formula": "GaAs", "space_group": "F-43m", "share_of_atoms": 0.667, "formation_energy_eV_per_atom": -0.454, "structure_is_from": "the Materials Project"}, {"formula": "Ga2S3", "space_group": "Cc", "share_of_atoms": 0.167, "formation_energy_eV_per_atom": -0.813, "structure_is_from": "the Materials Project"}, {"formula": "Hg", "share_of_atoms": 0.1}, {"formula": "As", "share_of_atoms": 0.067}], "energy_above_that_mixture_meV_per_atom": 13}, "structure": {"cell": {"a": 4.024, "c": 49.834}, "sites": [["Hg", "3a", 0, 0, 0], ["Ga", "3a", 0, 0, 0.1982], ["Ga", "3a", 0, 0, 0.4004], ["Ga", "3a", 0, 0, 0.5968], ["Ga", "3a", 0, 0, 0.7993], ["As", "3a", 0, 0, 0.0511], ["As", "3a", 0, 0, 0.2475], ["As", "3a", 0, 0, 0.4497], ["As", "3a", 0, 0, 0.8486], ["S", "3a", 0, 0, 0.6426]], "relaxed_in": "r²SCAN", "before_relaxation": {"source": "a calculated one, made by putting other elements into a structure from the Materials Project or the Crystallography Open Database and relaxing it with the learned potential PET-OMat", "space_group": "R3m", "cell": {"a": 4.089, "c": 50.61}, "sites": [["Hg", "3a", 0, 0, 0], ["Ga", "3a", 0, 0, 0.1987], ["Ga", "3a", 0, 0, 0.4006], ["Ga", "3a", 0, 0, 0.5974], ["Ga", "3a", 0, 0, 0.7997], ["As", "3a", 0, 0, 0.0512], ["As", "3a", 0, 0, 0.2481], ["As", "3a", 0, 0, 0.45], ["As", "3a", 0, 0, 0.8491], ["S", "3a", 0, 0, 0.6432]]}}, "notes_on_the_results": {"notes": ["With a gap as narrow as this crystal's, r²SCAN can put the wrong valley lowest, as it does in Ge.", "Through its 1 As and 3 S, Hg shares corners with 6 Hg (Hg–S–Hg 101°) and 6 Ga. Through their 4 As, Ga1 and Ga4 each share corners with 12 Ga (Ga–As–Ga 109 to 110°). Through its 4 As, Ga2 shares corners with 3 Hg and 9 Ga (Ga–As–Ga 109 to 110°). Through its 3 As and 1 S, Ga3 shares corners with 3 Hg and 9 Ga (Ga–As–Ga 109 to 110°).", "The formation energy is relative to solid Hg, α-Ga, black As (not its usual form) and orthorhombic S₈.", "No moments survive from a start with parallel spins.", "The band gap is direct, at Γ.", "Without spin–orbit coupling, a narrow gap in r²SCAN of a compound of Sb, Te, Hg or Tl can be too wide as well as too narrow."]}, "run_times": {"relaxation_and_ground_state": ["The learned potential PET-MAD, first guess at the structure, which DFT may not use (10 atoms): 9 s on 4 vCPUs (Intel Xeon).", "r²SCAN single point, 4 runs (10 atoms): from 8 s (64 k-points) to 21 s (196 k-points) on 4 vCPUs, summing to 52 s.", "r²SCAN relaxation (10 atoms, 100 k-points, 4 steps): 20 s on 4 vCPUs (Intel Xeon 6975P-C).", "r²SCAN single point with band energies (10 atoms, 121 k-points, bands at 88 k-points): 10 s on 16 vCPUs (AMD EPYC).", "r²SCAN single point with band energies (10 atoms, 121 k-points, bands at 3 k-points): 12 s on 4 vCPUs (AMD EPYC).", "r²SCAN+SOC single point with band energies (10 atoms, 64 k-points, bands at 8 k-points): 13 s on 16 vCPUs (AMD EPYC).", "Together these used 12 vCPU-minutes."]}}